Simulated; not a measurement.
{"fragment": "SiH4", "formula": "SiH4", "face": "tetragonal MoSi₂(110)", "about": "Part of a network of reactions for the thermal atomic layer deposition of MoSi2 on itself. The slab was cut from the crystal at rev-vdW-DF2's lattice (a = 3.215, c = 7.867 Å), and is 6.8 Å thick, with its lowest 50% of atoms held and Mo and Si outermost. In rev-vdW-DF2 its surface energy is 8% above that of the lowest face that was tried, (112), at chemical potentials midway between those of the film's equilibria with its two neighbouring solids. In rev-vdW-DF2's tests of this slab with Cl, CO and an adatom, a finer k-mesh than the energies' moved an energy of adsorption by up to 0.005 eV (0.2%), a wider cell (where the site was the same) by 0.007 eV (0.3%), and more held layers by 0.04 eV (2.1%), where the percentages are of those energies' mean size. The film is taken to be this form of the crystal, though it may grow in another, or be amorphous.", "method": "Plane-wave PAW DFT. rev-vdW-DF2 made the structures and vibrations, from starts that learned potentials proposed, and r²SCAN+rVV10, optB88-vdW and RPBE are single points on those structures. optB88-vdW is close kin to rev-vdW-DF2, so their agreement shows little, and RPBE has no dispersion, so it binds large fragments too weakly. A star marks what is adsorbed. Each fragment is alone in its cell on a clean face, where a film that grows is crowded and rough. Energies are electronic, with no zero-point energy unless they say so. The slab is Mo28Si56, with its lowest 42 atoms held, in a cell of 1.25 nm² by 22.5 Å, with a dipole correction. Its k-mesh is 2×2 shifted for structures and 3×3 for energies, which are extrapolated from a Gaussian smearing of 0.2 eV. Each energy had a search for lower electronic states. rev-vdW-DF2's also tested for a magnet, and the other methods have spin only where it found one. Free molecules and solids were relaxed in rev-vdW-DF2 too, in cells and meshes of their own, and each method has one cutoff for them and the slab. Atoms count as bonded within 1.22 times the sum of their covalent radii plus 0.1 Å, and hollows of different stacking aren't told apart. Wavenumbers are with the slab held still, so by the reduced mass the stretch of a bond to one of its atoms is too low, by up to about half where that atom is much the lighter.", "search": "The learned potential PET-MAD relaxed 32 starts, which were made by bringing the free molecule down onto the face, and as that could put its centre on the slab, 24 more that were docked. It then tried 16 changes to the lowest. Another learned potential relaxed 96 more starts. DFT relaxed 3 of the proposed structures.", "known_errors": ["Against 9 binding energies of H, O and small molecules on Ru, Rh and Ir, derived from measurements, the mean absolute error was 0.33 eV (29% of the mean size) in rev-vdW-DF2, 0.49 (43%) in r²SCAN+rVV10, 0.33 (29%) in optB88-vdW and 0.29 (25%) in RPBE. In rev-vdW-DF2, all of them were too strong. RPBE's error is mostly that of NH₃ and two alkanes, which it binds too weakly or not at all. In rev-vdW-DF2, 7 differences between them of over 0.2 eV (0.61 on average) were 25% off, and 100% had the right sign. So rev-vdW-DF2 missed our pass mark (0.2 eV and 25%, with differences under 50% off and 85% right in sign). Trends between faces are barely tested. No measured case had a halogen, a precursor or a large ligand, or was on Mo or a compound.", "A random 75 early fragments were searched again, about three times as hard and from another seed. In rev-vdW-DF2 that found a state over 0.1 eV lower (3% of a mean formation energy) in 6 of them, by at most 0.8 eV. The larger ones among them had had about 50 to 65 starts on PET-MAD, where later ones have 112."], "adsorption_energy_eV": {"reaction": "SiH4(g) → SiH4*", "rev-vdW-DF2": -1.29, "r²SCAN+rVV10": -1.41, "optB88-vdW": -1.13, "RPBE": -0.62, "range": "0.79 eV, 71% of their mean size (0.28 eV without RPBE)", "signs": "agree"}, "desorption": {"about": "Whole, by detailed balance with an ideal gas, assuming that every collision sticks with no barrier, on 15 sites a nm². It may react sooner. The adsorbate's atoms vibrate harmonically on a rigid slab, with imaginary modes and those under 50 cm⁻¹ raised to that, which understates the entropy of what is loosely bound.", "°C": [200, 300, 400], "rev-vdW-DF2_zero_point_change_on_adsorbing_eV": -0.04, "free_energy_of_adsorption_at_10_Pa_eV": {"rev-vdW-DF2": [-0.21, 0.02, 0.24], "r²SCAN+rVV10": [-0.34, -0.11, 0.12], "optB88-vdW": [-0.06, 0.17, 0.4], "RPBE": [0.46, 0.69, 0.91]}, "log10_rate_constant_per_s": {"rev-vdW-DF2": [1.9, 4.3, 5.9], "r²SCAN+rVV10": [0.6, 3.2, 5.0], "optB88-vdW": [3.5, 5.6, 7.1], "RPBE": [9.0, 10.2, 10.9], "range": [8.4, 7.0, 5.9], "range_without_RPBE": [2.9, 2.4, 2.1]}}, "in_rev-vdW-DF2": {"bonded": "Si to 2 Mo and 2 Si; H to 1 Mo (×2)", "bonds_to_the_slab_Å": {"Si1–Si(s)": [2.48, 2.48], "Si1–Mo(s)": [2.85, 2.85], "H2–Mo(s)": [1.82], "H3–Mo(s)": [1.82]}, "own_bonds_Å": {"Si1–H2": 1.88, "Si1–H3": 1.88, "Si1–H4": 1.5, "Si1–H5": 1.5}, "bader_charge_e": -0.42, "bader_charges_e": {"Si1": 1.68, "H2": -0.43, "H3": -0.43, "H4": -0.62, "H5": -0.62}, "work_function_eV": {"clean": 4.45, "with_it": 4.62}, "d_band_centre_of_the_bonded_atoms_when_clean_eV": -0.11, "largest_move_of_a_slab_atom_Å": 0.25, "wavenumbers_cm-1": "93 175 276 413 460 462 526 704 734 757 867 1503 1535 2070 2072", "poses_and_their_eV_above_it_on_the_structures_mesh": [["Si to 2 Mo and 2 Si; H to 1 Mo (×2)", 0.0], ["Si to 1 Mo and 1 Si; H to 1 Mo; H to 1 Si", 0.23], ["Si to 2 Mo and 2 Si; H to 1 Mo (×2)", 0.42]], "structure_Å": "Si1 0.00 0.00 1.84; H2 0.37 1.84 1.77; H3 -0.37 -1.84 1.77; H4 -1.19 0.24 2.72; H5 1.20 -0.24 2.72; Si(s) 1.40 -0.27 -0.19; Si(s) -1.40 0.27 -0.19; Mo(s) 0.41 2.11 -0.03; Mo(s) -0.41 -2.12 -0.03"}, "run_times": ["a search for a fragment's poses with the learned potential PET-MAD (89 atoms): 346 s on 16 vCPUs (Intel Xeon).", "relaxations with a learned potential, and not DFT (89 atoms): 20 s on one shared H100.", "rev-vdW-DF2 relaxation of a slab, 4 runs (84 to 89 atoms): 23 to 117 s each on 16 vCPUs (AMD EPYC, Intel Xeon).", "rev-vdW-DF2 single point on a slab, with a search for lower electronic states, 3 runs (84 to 89 atoms): 35 to 756 s each on 16 vCPUs (AMD EPYC, Intel Xeon).", "r²SCAN+rVV10 single point on a slab, with a search for lower electronic states, 2 runs (84 to 89 atoms): 103 to 251 s each on 16 vCPUs (AMD EPYC, Intel Xeon).", "optB88-vdW single point on a slab, with a search for lower electronic states, 2 runs (84 to 89 atoms): 63 to 78 s each on 16 vCPUs (Intel Xeon).", "RPBE single point on a slab, with a search for lower electronic states, 2 runs (84 to 89 atoms): 51 to 101 s each on 16 vCPUs (AMD EPYC, Intel Xeon).", "rev-vdW-DF2 force constants of an adsorbate by finite differences in the DFT code (89 atoms): 276 s on 16 vCPUs (AMD EPYC)."]}